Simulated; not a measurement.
{"formula": "Sc3ZnAl3", "space_group": "Imm2", "property": "plasma frequency and Fermi velocity", "method": {"name": "r²SCAN", "program": "The DFT code and BoltzTraP2 26.3.1", "known_error": "In our tests on 28 metals, its plasma frequencies missed the measured ones by 13% in the median and were mostly too high, most of all in the magnets Fe and FeSn, at 1.7 and 2.6 times the measured."}, "notes": ["BoltzTraP2 interpolated the bands from 282 irreducible k-points. The sums over the Fermi surface are at 300 K, without spin–orbit coupling. The plasma frequency is Drude's, unscreened. All electrons are taken to have one mean free path λ, which isn't calculated. Correlations that make electrons heavier are left out.", "These are the figures of the magnetic order that is given, and can change much with that order."], "caution": "The crystal's structure or ground state is in some doubt; see the notes after the results.", "values": {"plasma_frequency_eV": 3.64, "rms_fermi_velocity_1e5_m_per_s": 3.97, "resistivity_times_mean_free_path_1e-16_ohm_m2": 15.8, "lowest_plasma_frequency_eV": 2.7, "highest_plasma_frequency_eV": 4.74, "resistivity_times_mean_free_path_along_best_axis_1e-16_ohm_m2": 10.2, "resistivity_times_mean_free_path_along_worst_axis_1e-16_ohm_m2": 27.2, "spin_polarisation_of_current_percent": 10}, "structure": {"cell": {"a": 3.279, "b": 4.355, "c": 18.683}, "sites": [["Sc", "2a", 0, 0, 0], ["Sc", "2a", 0, 0, 0.3975], ["Sc", "2b", 0, 0.5, 0.198], ["Zn", "2b", 0, 0.5, 0.6298], ["Al", "2a", 0, 0, 0.5585], ["Al", "2a", 0, 0, 0.8396], ["Al", "2b", 0, 0.5, 0.7635]], "relaxed_in": "r²SCAN", "starting_structure": "a calculated one from the Alexandria database"}, "ground_state": {"method": "r²SCAN", "program": "dft", "energy_above_hull_meV_per_atom": 29, "magnetic_order": "ferromagnetic", "kind_of_order_is_decided_in_this_method": false}, "notes_on_the_results": {"notes": ["The plasma frequency is 4.74 eV along a, 3.16 along b and 2.70 along c, with a root mean square of 3.64.", "The resistivity times λ is 10.2 × 10⁻¹⁶ Ω m² along a, 18.4 along b and 27.2 along c, with a harmonic mean of 15.8.", "The mean plasma frequency is 2.71 eV for the majority spin and 2.44 eV for the minority spin, which add in squares. In these sums the two spins have 0.35 and 0.26 states per eV and atom, with root-mean-square velocities of 3.89 and 4.07 × 10⁵ m/s. With one relaxation time, the current's spin polarisation is 10%, in favour of the majority spin.", "The remaining notes are on the crystal's structure and ground state.", "The magnetic order is undecided, since the lowest states are too close to rank with confidence. DFT often gives a metal weak moments that the real one lacks, so this one's may not be real."]}, "run_times": {"this_property": ["r²SCAN single point with band energies, 3 runs (7 atoms, 720 k-points, spin-polarised): from 22 s (bands at 120 k-points) to 29 s (bands at 320 k-points) on 16 vCPUs (AMD EPYC), summing to 76 s.", "BoltzTraP2, band interpolation and Boltzmann transport, 2 runs (7 atoms, 12 bands): 7 s (120 irreducible k-points) and 7 s (282 irreducible k-points) on 4 vCPUs (AMD EPYC).", "Together these used 21 vCPU-minutes."]}}